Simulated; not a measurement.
{"formula": "BaAlBi2", "space_group": "Cmcm", "property": "orbital make-up of the electronic states", "method": {"name": "r²SCAN+rVV10, with Löwdin's projections of the states", "program": "our DFT code", "known_error": "In our tests on 61 crystals, our DFT code and VASP agreed within 0.05 eV on a centre and 1 point on a share nine times in ten, but another choice of orbitals often changes a share by 10 to 60% of itself, and typically moves a centre by 0.1 eV, or by 0.3 for an early metal's d and 0.7 for a metal's p."}, "notes": ["Our DFT code projects the states on free atoms' orbitals, made orthogonal by Löwdin's method, and our own script averages over energy, so counts and shares are approximate.", "A shell's centre is the mean energy of the middle 80% of its filled states, over all its element's atoms, and its marks are the means around their 10% and 90% points. Its count includes its share of the bonds, so a formally empty shell has one too.", "Energies are from the Fermi level, and states are counted down to −17 eV. A shell may have gaps between its marks, so its centre is a mean and needn't be a level. Weight in a distant band can pull a mark far out, and the centre too.", "Densities of states are of both spins, and are converged to about 5%, except beside narrow peaks and in dips. Those at the Fermi level are averaged over about 0.1 eV, so beside a steep edge they take in its tail.", "The rest of the states lies in shells that aren't named, such as most elements' outer s, or in no orbital, as between the atoms. Most metals' empty p shells aren't projected on, so their neighbours' counts and shares take in part of that weight.", "The empty d shell of Ba is projected on for the shares, and not for the counts.", "The d shell of Ba is wide enough to take in part of the neighbours' states, so its weight at the Fermi level can be too high.", "These states are calculated without spin–orbit coupling, which would split Ba 5p and Bi 6p."], "values": {"filled_shells": {"Ba 5p": {"electrons_per_atom": 6.0, "centre_eV": -14.4, "lower_mark_eV": -14.5, "upper_mark_eV": -14.1}, "Al 3p": {"electrons_per_atom": 2.1, "centre_eV": null, "lower_mark_eV": null, "upper_mark_eV": -0.9}, "Bi 6s": {"electrons_per_atom": 1.7, "centre_eV": -10.98, "lower_mark_eV": -12.0, "upper_mark_eV": -6.4}, "Bi 6p": {"electrons_per_atom": 3.8, "centre_eV": -2.58, "lower_mark_eV": -5.6, "upper_mark_eV": -0.7}}, "states_at_the_fermi_level_per_eV_per_atom": 0.31, "mean_states_per_eV_per_atom_in_ranges_from_the_fermi_level": {"−1.5 to 0 eV": 0.47, "−0.3 to 0 eV": 0.37, "0 to 0.3 eV": 0.29, "0 to 1.5 eV": 0.36}, "shares_at_the_fermi_level_percent": {"Bi 6p": 53, "Al 3p": 15, "Ba 5d": 13, "Bi 6s": 6, "the rest": 13}, "states_at_the_fermi_level_per_eV_per_atom_of_its_element": {"Ba 5d": 0.16, "Al 3p": 0.18, "Bi 6s": 0.038, "Bi 6p": 0.33}}, "structure": {"cell": {"a": 5.25, "b": 18.017, "c": 5.668}, "sites": [["Ba", "4c", 0, 0.1004, 0.25], ["Al", "4c", 0, 0.306, 0.25], ["Bi", "4c", 0, 0.4601, 0.25], ["Bi", "4c", 0, 0.7427, 0.25]], "relaxed_in": "r²SCAN+rVV10", "starting_structure": "a calculated one from the Alexandria database"}, "ground_state": {"method": "r²SCAN+rVV10", "program": "our DFT code", "energy_above_hull_meV_per_atom": 78, "magnetic_order": "none"}, "notes_on_the_results": {"notes": ["Part of Al 3p lies far down, among the s bands, which pull its lower mark down to −11.5 eV, and can pull its centre too, which comes out at −4.13 eV, so neither is given as a value.", "Within 1.5 eV of the Fermi level the density of states, per eV and atom and averaged over about 0.1 eV, is highest (0.64) at −1.30 eV. Within 1.5 eV of the Fermi level it is lowest (0.28) at +0.15 eV.", "The remaining notes are on the crystal's structure and ground state.", "Spin–orbit coupling takes the ground state's density of states at the Fermi level from 0.31 to 0.39 per eV per atom."]}, "run_times": {"this_property": ["Our DFT code, r²SCAN+rVV10 single point with density of states, 2 runs (8 atoms, 294 k-points, 2,028-point k-mesh for the density of states): 42 to 53 s each on 16 vCPUs (AMD EPYC).", "Of these, the runs added for the analysis of the shells (methods run: r²SCAN+rVV10) used 11 vCPU-minutes.", "Of these, the runs added for the analysis of the Fermi level (methods run: r²SCAN+rVV10) used 14 vCPU-minutes.", "A calculation may also rest on runs that weren't added for it."]}}